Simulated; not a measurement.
{"material": "amorphous Ge₁₈S₈₂", "family": "infrared chalcogenide glasses", "design": {"base": "S", "second": "Ge", "second_percent": 18, "third": null, "third_percent": 0, "fourth": null, "fourth_percent": 0}, "nominal_atomic_percent": {"Ge": 18.0, "S": 82.0}, "method": "One cell of this glass, which learned potentials quenched from the melt and DFT then relaxed. One cell's values scatter about the glass's. The melts were cooled under a load, which was chosen to bring six trial glasses near their measured densities. So fast a quench leaves more disorder than a real glass has, and the composition may really crystallise or unmix. VASP then calculated the cells in r²SCAN+rVV10 at one k-point, without spin. A cell counts as relaxed if no force is over 0.15 eV/Å. A learned potential proposes how the ions follow a strain or a field, and directions in which it slides are pinned. That can leave one cell's modulus a fifth too high. The moduli are Voigt's averages, an upper bound. Neighbours are counted within 0.4 Å of the sum of their covalent radii but not across four-membered rings, and their means are over the atoms. The mean bond length averages each kind of bond's median. The formation energy is from the elements' crystals and molecules, whose runs had their own cutoff and k-meshes, with no correction. The electrons' responses are plain r²SCAN's. The spectrum is of independent electrons on a finer mesh, with the empty bands raised by HSE06's shift. Tauc's line is fitted where α is 100,000 to 400,000 per cm. The index is at 1550 nm, from that spectrum alone. The index leaves out the defects' absorption, below the Tauc gap or under 0.25 eV in r²SCAN. A nearly gapless cell's index can be a fifth from the others'.", "check_against_measurements": {"summary": "Against measurements on chalcogenide films and glasses, this method's mean error, and its root-mean-square error in a change, were: density 3% low and 4% (32 cases, and 1 with no value); Young's modulus 14% low and 20% (32 cases); index 7% high and 11% (18 cases); dielectric constant κ 4% high and 24% (8 cases, and 2 with no value); Tauc gap 22% low and 29% (27 cases). Over amorphous materials of all sorts, they were 1% high and 2% for 50 bond lengths, and 1% high and 13% for 53 coordination numbers. Between like materials the Tauc gap did no better than predicting no change. There were too few cases to judge dielectric constant κ. No formation energy or thermal conductivity was compared.", "properties": {"density": {"bar": "met", "least_change_taken_as_resolved": "10%"}, "Young's modulus": {"bar": "missed, with an error in a change of 20%, against a bar of 13% and 44% for predicting no change", "least_change_taken_as_resolved": "22%"}, "refractive index": {"bar": "missed, with an error in a change of 11%, against a bar of 3.5% and 22% for predicting no change", "least_change_taken_as_resolved": "13%"}, "mean bond length": {"bar": "missed, with an error in a change of 2.7% among films, against a bar of 2% and 22% for predicting no change", "least_change_taken_as_resolved": "4%"}, "mean coordination number": {"bar": "missed, with an error in a change of 13% (15% among films), against a bar of 10% and 69% for predicting no change", "least_change_taken_as_resolved": "17%"}}, "failed": {"Tauc gap, between like materials": "an error in a change of 29%, against a bar of 9% and 24% for predicting no change"}}, "atoms_in_the_cell": {"Ge": 18, "S": 82}, "density_g_per_cm3": 2.332, "youngs_modulus_gpa": 8.223, "mean_coordination": 2.36, "mean_bond_length_angstrom": 2.172, "formation_energy_ev_per_atom": -0.116, "static_dielectric_constant": 5.145, "refractive_index": 2.029, "tauc_gap_ev": 2.504, "bulk_modulus_gpa": 6.794, "shear_modulus_gpa": 3.167, "electronic_dielectric_constant": 4.175, "hse06_gap_between_levels_at_gamma_ev": 2.65, "failures": [], "structure_from_the_learned_potential": {"cubic_cell_side_angstrom": 14.074, "positions_angstrom": {"Ge": [[9.197, 2.41, 13.506], [11.979, 1.815, 8.033], [4.789, 5.716, 8.584], [9.7, 3.544, 10.275], [13.359, 0.203, 6.063], [12.346, 2.985, 12.413], [2.724, 9.601, 3.61], [5.945, 7.691, 11.372], [11.313, 11.134, 13.709], [4.544, 10.666, 11.41], [5.544, 13.33, 6.771], [3.639, 11.277, 6.345], [11.189, 11.885, 4.749], [3.732, 7.882, 6.324], [8.886, 9.678, 11.743], [11.676, 10.906, 10.454], [4.58, 0.606, 13.146], [1.337, 1.867, 12.737]], "S": [[7.142, 5.967, 3.915], [8.072, 0.821, 0.572], [8.671, 0.091, 4.485], [8.105, 9.662, 4.14], [7.015, 0.278, 8.113], [2.338, 10.31, 11.405], [8.647, 9.276, 7.398], [3.725, 13.146, 0.467], [11.311, 4.629, 11.363], [3.877, 4.917, 3.223], [5.534, 0.281, 4.73], [9.019, 5.337, 4.457], [13.488, 10.483, 9.162], [5.346, 2.498, 14.035], [10.194, 12.072, 6.762], [8.239, 11.021, 10.056], [5.59, 10.159, 13.331], [13.571, 10.695, 1.317], [4.85, 12.719, 10.644], [1.123, 3.121, 2.954], [10.083, 13.288, 3.33], [8.042, 3.048, 11.685], [13.37, 12.408, 4.874], [2.868, 11.686, 4.287], [8.955, 4.963, 8.683], [1.061, 7.233, 2.483], [9.847, 12.272, 10.229], [2.442, 6.053, 6.404], [3.212, 1.51, 11.622], [0.765, 8.582, 4.015], [13.549, 8.42, 8.743], [1.229, 1.28, 5.63], [4.832, 8.242, 13.245], [6.564, 1.869, 1.474], [3.409, 13.186, 7.474], [2.374, 8.452, 10.413], [11.379, 9.744, 4.093], [10.248, 1.554, 9.398], [6.146, 5.455, 0.912], [12.325, 9.287, 0.411], [11.055, 1.294, 13.065], [3.193, 3.023, 2.912], [13.298, 0.025, 8.306], [11.54, 1.472, 5.85], [10.644, 6.057, 8.253], [13.39, 7.242, 10.323], [6.908, 13.226, 3.767], [5.864, 11.15, 6.444], [5.365, 5.624, 10.746], [4.53, 2.45, 7.902], [13.08, 3.781, 8.186], [8.094, 7.598, 11.932], [9.16, 3.392, 3.799], [2.972, 9.612, 1.387], [12.595, 12.042, 12.139], [1.263, 7.154, 11.395], [8.465, 8.27, 5.622], [2.573, 9.569, 7.253], [0.661, 0.191, 14.072], [10.492, 10.159, 7.464], [1.288, 3.917, 13.654], [9.759, 9.445, 2.909], [12.138, 12.247, 1.414], [5.624, 7.382, 7.38], [5.699, 1.434, 9.223], [10.902, 8.961, 11.163], [13.877, 2.011, 11.138], [2.19, 0.114, 1.354], [1.317, 8.477, 0.867], [5.555, 9.33, 9.929], [2.541, 5.761, 8.439], [5.599, 4.079, 7.286], [0.686, 3.13, 4.954], [7.16, 6.84, 2.043], [10.537, 3.468, 2.291], [13.379, 3.902, 0.128], [9.613, 4.259, 0.635], [9.092, 10.957, 13.596], [4.164, 5.797, 1.371], [6.151, 13.51, 12.042], [4.436, 8.348, 4.291], [11.856, 4.963, 7.019]]}}, "structure_relaxed_by_dft": {"cubic_cell_side_angstrom": 14.099, "positions_angstrom": {"Ge": [[9.203, 2.407, 13.547], [11.966, 1.823, 8.08], [4.819, 5.731, 8.567], [9.705, 3.566, 10.325], [13.365, 0.25, 6.095], [12.364, 2.954, 12.434], [2.7, 9.549, 3.567], [5.968, 7.727, 11.37], [11.364, 11.198, 13.737], [4.588, 10.688, 11.429], [5.509, 13.284, 6.769], [3.589, 11.235, 6.336], [11.194, 12.002, 4.711], [3.752, 7.862, 6.279], [8.909, 9.731, 11.733], [11.713, 10.963, 10.434], [4.564, 0.571, 13.212], [1.323, 1.832, 12.774]], "S": [[7.202, 6.056, 3.889], [8.058, 0.816, 0.563], [8.678, 0.152, 4.48], [8.11, 9.655, 4.196], [6.997, 0.237, 8.096], [2.39, 10.293, 11.376], [8.727, 9.38, 7.397], [3.692, 13.133, 0.482], [11.335, 4.63, 11.402], [3.878, 4.963, 3.23], [5.523, 0.186, 4.714], [9.049, 5.366, 4.422], [13.571, 10.45, 9.202], [5.291, 2.473, 0.018], [10.257, 12.172, 6.77], [8.263, 11.101, 10.054], [5.643, 10.19, 13.353], [13.595, 10.809, 1.353], [4.881, 12.755, 10.677], [1.153, 3.083, 2.978], [10.087, 13.405, 3.302], [8.038, 3.077, 11.739], [13.389, 12.538, 4.823], [2.775, 11.639, 4.286], [8.964, 4.973, 8.714], [1.118, 7.167, 2.294], [9.868, 12.337, 10.255], [2.486, 6.01, 6.353], [3.197, 1.445, 11.653], [0.791, 8.401, 3.919], [13.503, 8.392, 8.893], [1.191, 1.435, 5.811], [4.874, 8.275, 13.267], [6.561, 1.849, 1.5], [3.368, 13.15, 7.486], [2.446, 8.437, 10.369], [11.386, 9.85, 4.089], [10.229, 1.57, 9.444], [6.166, 5.421, 0.907], [12.305, 9.373, 0.568], [11.054, 1.27, 13.085], [3.212, 3.046, 3.022], [13.276, 0.02, 8.343], [11.548, 1.537, 5.881], [10.671, 6.055, 8.347], [13.458, 7.375, 10.598], [6.957, 13.179, 3.841], [5.819, 11.09, 6.414], [5.38, 5.653, 10.739], [4.535, 2.447, 7.915], [13.087, 3.786, 8.246], [8.127, 7.638, 11.909], [9.123, 3.395, 3.809], [2.976, 9.607, 1.341], [12.652, 12.072, 12.132], [1.402, 7.11, 11.371], [8.524, 8.289, 5.678], [2.536, 9.504, 7.226], [0.634, 0.196, 0.036], [10.577, 10.254, 7.452], [1.278, 3.877, 13.703], [9.75, 9.535, 2.928], [12.142, 12.347, 1.433], [5.659, 7.391, 7.346], [5.686, 1.378, 9.208], [10.927, 9.009, 11.123], [13.889, 1.97, 11.153], [2.2, 0.159, 1.358], [1.298, 8.52, 0.785], [5.592, 9.367, 9.917], [2.573, 5.769, 8.395], [5.633, 4.063, 7.3], [0.594, 3.183, 4.95], [7.195, 6.835, 1.981], [10.534, 3.387, 2.339], [13.39, 3.857, 0.143], [9.674, 4.23, 0.669], [9.138, 10.999, 13.595], [4.189, 5.782, 1.362], [6.165, 13.543, 12.084], [4.473, 8.357, 4.248], [11.867, 4.971, 7.085]]}}, "run_times": ["melt and quench on a learned NEP in LAMMPS, and an anneal on PET-MAD-S 1.6, 6 runs (100 atoms): 904 to 1,274 s each on 4 vCPUs (AMD EPYC, Intel Xeon).", "r²SCAN+rVV10 relaxation in VASP, 6 runs (100 atoms): 247 to 1,029 s each on 16 vCPUs (AMD EPYC, Intel Xeon).", "r²SCAN response to a field in VASP, 4 runs (100 atoms): 1,611 to 2,127 s each on 16 vCPUs (AMD EPYC, Intel Xeon).", "r²SCAN+rVV10 force constants in VASP, 4 runs (100 atoms): 621 to 966 s each on 16 vCPUs (AMD EPYC, Intel Xeon).", "r²SCAN+rVV10 elastic constants in VASP, 6 runs (100 atoms): 717 to 1,658 s each on 16 vCPUs (AMD EPYC, Intel Xeon).", "HSE06 levels in VASP, 4 runs (100 atoms): 132 to 223 s each on 16 vCPUs (AMD EPYC, Intel Xeon).", "r²SCAN optical spectrum in VASP, 4 runs (100 atoms): 341 to 470 s each on 16 vCPUs (AMD EPYC, Intel Xeon)."]}